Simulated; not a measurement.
{"formula": "HfTiTe4", "space_group": "P2/m", "property": "one free layer's structure and bands, and the energy to peel it off the crystal", "method": {"name": "r²SCAN+rVV10", "program": "dft", "known_error": "In our tests its exfoliation energies lay within the wide scatter of measurements for three crystals and 35% under the one measurement for a fourth, and of gapless layers only graphene has been compared, whose work function it put 0.3 eV too low."}, "notes": ["The layer's values leave out spin–orbit coupling.", "The shortest contact between the crystal's layers is Te–Te.", "The layer was relaxed with about 14 Å of vacuum between its images, keeping its symmetry, and wasn't tested for distortions or unstable vibrations. Its cell is converged to about 0.3% by its stress, with any steps made between relaxations in fixed cells.", "The space group and the ground state are the bulk crystal's, as are the sizes of the errors in the later notes, though their warnings about the method hold for the layer too."], "structure": {"free_layer": {"layer_group_in_its_standard_setting": "p2/m11", "cell": {"a": 3.878, "b": 6.712, "gamma": 90.0}, "columns": ["element", "x", "y", "height_Å"], "atoms": [["Hf", 0.0, 0.0, 0.0], ["Ti", 0.5, 0.5, 0.0], ["Te", 0.5, 0.1744, -1.752], ["Te", 0.0, 0.6586, -1.703], ["Te", 0.0, 0.3414, 1.703], ["Te", 0.5, 0.8256, 1.752]], "relaxed_in": "r²SCAN+rVV10"}, "bulk_crystal": {"cell": {"a": 6.725, "b": 3.882, "c": 6.678, "beta": 90.04}, "sites": [["Hf", "1a", 0, 0, 0], ["Ti", "1e", 0.5, 0.5, 0], ["Te", "2m", 0.3415, 0, 0.254], ["Te", "2n", 0.1742, 0.5, 0.7384]], "relaxed_in": "r²SCAN+rVV10", "starting_structure": "a calculated one from the Alexandria database"}}, "values": {"exfoliation_energy_meV_per_Å2": 21.4, "exfoliation_energy_meV_per_atom": 93, "layer_band_gap_eV": 0.0, "layer_states_at_fermi_level_per_eV_per_atom": 0.34, "layer_work_function_eV": 4.93, "layer_magnetic_order": "none", "layer_thickness_between_outermost_nuclei_Å": 3.5, "layer_strain_when_freed_percent": {"least": -0.2, "greatest": -0.1}, "layer_spacing_in_the_crystal_Å": 6.68, "shortest_contact_between_layers_Å": 3.91}, "ground_state": {"method": "r²SCAN+rVV10", "program": "dft", "energy_above_hull_meV_per_atom": 11, "magnetic_order": "none"}, "run_times": {"this_property": ["r²SCAN+rVV10 single point, 11 runs (6 atoms): from 15 s (126 k-points, spin-polarised, cell with vacuum) to 34 s (1,260 k-points) on 16 vCPUs (AMD EPYC), summing to 4.2 min.", "r²SCAN+rVV10 single point, 2 runs (6 atoms, 126 k-points, cell with vacuum): 25 to 27 s each on 4 vCPUs (AMD EPYC).", "r²SCAN+rVV10 relaxation in a fixed cell, 4 runs (6 atoms, 126 k-points, cell with vacuum, 4 steps): 12 to 16 s each on 16 vCPUs (AMD EPYC), summing to 53 s.", "r²SCAN+rVV10 single point with band energies (6 atoms, 126 k-points, bands at 150 k-points, cell with vacuum): 12 s on 16 vCPUs (AMD EPYC).", "Together these used 87 vCPU-minutes."]}}